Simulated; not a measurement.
{"formula": "AgZnAsO4", "space_group": "I-4", "property": "point defect", "of": {"defect": "Mo on As's site"}, "method": {"name": "HSE06 supercell at one k-point, with the atoms held where r²SCAN left them after a search in PBEsol, and corrected for its size", "program": "VASP 6.6.1, with our DFT code for the band gap and the permittivities, and pydefect 0.10.1 for the correction"}, "notes": ["Charges from +1 to −1 were calculated, in a supercell of 56 atoms whose images lie 10.1 Å apart. There, at one mean-value k-point, away from Γ, VASP relaxed nine defect structures with PBEsol, and then, with r²SCAN, the best at each charge that the defect held. A relaxation stops, often at its first step in the second functional, once it is predicted to gain under 4 meV more in the first or 8 meV in the second, and that gain is counted. One that runs out of steps may have up to 50 meV left. The size correction (after Kumagai and Oba) uses a static permittivity of 7.1 to 8.9 by axis.", "Only the nearest neighbours are listed, so longer bonds may be left out.", "The remaining notes are on the crystal's structure and ground state.", "r²SCAN puts Cu's and Ag's filled d levels too high, so such a compound's gap is typically 0.8 to 1.5 eV too narrow, and can close."], "caution": "Some of these results are doubtful; see the notes after them.", "structure": {"cell": {"a": 5.048, "c": 8.002}, "sites": [["Ag", "2a", 0, 0, 0], ["Zn", "2c", 0, 0.5, 0.25], ["As", "2b", 0, 0, 0.5], ["O", "8g", 0.1661, 0.2216, 0.3805]], "relaxed_in": "r²SCAN", "starting_structure": "a calculated one from the Alexandria database"}, "values": {"host_band_gap_eV": 2.8, "stable_charges": [1, 0], "further_charges_may_be_stable": true, "transition_levels": [{"charges": "+1/0", "above_valence_band_eV": 2.72, "below_conduction_band_eV": 0.08, "kind": "shallow donor"}]}, "ground_state": {"method": "r²SCAN", "program": "our DFT code", "energy_above_hull_meV_per_atom": 19, "magnetic_order": "none"}, "notes_on_the_results": {"notes": ["VASP then ran HSE06 on two of the defect's structures and on the perfect cell, with the atoms held. Those are the states that were stable in r²SCAN or might become so, with any other spin that lay lowest in PBEsol but that neither of the two could hold, and the hybrid hasn't tested any other charge. The valence-band top is the perfect cell's highest level, moved by r²SCAN's step from its k-point to the true top, and the gap of 2.8 eV is HSE06's by our DFT code.", "As the Fermi level rises through the gap, the defect's charge goes from +1 to 0. (+1/0) is shallow: no deeper state of its electron was found, and a hydrogen-like model with a calculated band mass of 0.36 free-electron masses binds it by roughly 0.082 eV. No negative state was found to be stable in the gap.", "Counting from the valence-band top, the study from r²SCAN's energies, in the same gap, has (+1/0) shallow, about 0.082 eV from the conduction-band bottom by a hydrogen-like model.", "At a charge of +1, it has 4 O at 1.78 Å, where As had 4 O at 1.69 Å.", "In HSE06 some of the charge is in a band at a charge of 0, so that state is left out.", "At a charge of +1, HSE06 leaves a force of 1.1 eV/Å, net of any in the perfect cell, on an atom, so that state might gain up to some tenths of an eV by relaxing.", "Where Mo has a partly filled d or f shell, its levels are less sure, since its structures and spins come from semilocal functionals, and a hybrid too can misplace such a shell. At a charge of −1 the extra electrons spread widely from each of the search's usual starting structures that settled in PBEsol, whose conduction band lies too low. So three distorted starting structures were relaxed again at a k-point where that band lies 0.86 eV higher. None gave a settled structure with those electrons localised in the gap. A DX centre isn't ruled out.", "These further numbers aren't settled. A state at a charge of 0 isn't counted, since some of the charge is in a band. If it is counted, then by HSE06's own states, at +1 and 0, (+1/0) lies 0.20 eV inside the conduction band. The energy of so spread an electron depends on the cell. At its one k-point, the perfect crystal's lowest empty level lies 0.66 eV above the conduction-band bottom, and the electron gains up to 0.16 eV by exchange with itself.", "A shallow level's depth isn't the hybrid's own, since the model takes its mass and permittivity from the study in r²SCAN. HSE06 often makes so wide a gap too narrow, by a few tenths of an eV or, in the widest, by over 2 eV, so levels may lie further from one edge or both than is given, and one just inside the true gap may be missed."], "on_the_method": {"known_error": "Twenty donors' levels were 0.13 eV from measured ones on average, but the eight deeper than 0.1 eV were 0.3 off and the worst 1.2."}}, "run_times": {"this_property": ["Our DFT code, r²SCAN single point (7 atoms, 5×5×5 k-mesh): 6 s on 4 vCPUs (Intel Xeon).", "Our DFT code, HSE06 single point with band energies (7 atoms, 6×6×6 k-mesh, bands at 1 k-point): 33 s on 16 vCPUs (Intel Xeon).", "Our DFT code, r²SCAN single point with band energies (7 atoms, 6×6×6 k-mesh, bands at 4 k-points): 8 s on 4 vCPUs (Intel Xeon).", "Our DFT code, r²SCAN DFPT Γ-point phonons, permittivity and Born charges with their ground state (7 atoms, 144 k-points, further k-points of its own for the field's response): 30 s on 16 vCPUs (AMD EPYC).", "pydefect, finite-size charge corrections, 10 runs: 1 to 3 s each on 4 vCPUs (AMD EPYC), summing to 27 s.", "Its runs, timed or not, include those on the perfect crystal, and the semilocal search for the defect's structures."]}}